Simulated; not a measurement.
{"formula": "LaPtSnH2", "space_group": "P6_3/mmc", "property": "Bader charges", "method": {"name": "r²SCAN, with Bader's analysis of the density", "program": "our DFT code", "known_error": "In our tests on over 100 crystals, our DFT code's and VASP's mean charges of an element differed by 0.01 e in the median, and by about 0.3 e at most, in perchlorates, where our DFT code's match a calculation with all the electrons."}, "notes": ["A Bader charge is not an oxidation state: in a salt it's usually smaller, and in an alloy it also counts how the atoms share the space.", "Our own script averages the atoms' charges, and gives any maximum of the density on a bond between two like atoms of a non-metal or metalloid to those atoms.", "Electrons between the atoms, as in an electride, count as an atom's unless the density has a maximum there.", "The values leave out spin–orbit coupling."], "structure": {"cell": {"a": 4.63, "c": 8.651}, "sites": [["La", "2a", 0, 0, 0], ["Pt", "2c", "1/3", "2/3", 0.25], ["Sn", "2d", "1/3", "2/3", 0.75], ["H", "4f", "1/3", "2/3", 0.054]], "relaxed_in": "r²SCAN", "starting_structure": "a calculated one, made by putting other elements into a structure from the Materials Project or the Crystallography Open Database and relaxing it with the learned potential PET-OMat"}, "values": {"mean_charges_e": {"La": 1.68, "Pt": -1.09, "Sn": 0.04, "H": -0.32}, "mean_basin_volumes_Å3": {"La": 21.6, "Pt": 23.8, "Sn": 23.1, "H": 5.9}}, "ground_state": {"method": "r²SCAN", "program": "our DFT code", "energy_above_hull_meV_per_atom": 0, "magnetic_order": "none"}, "run_times": {"this_property": ["Our DFT code, r²SCAN single point with Bader charges (10 atoms, 726 k-points): 21 s on 4 vCPUs (Intel Xeon)."]}}